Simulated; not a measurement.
{"material": "amorphous SiO₂/largely crystalline HfO₂ with an oxide layer of 75% Tc and 25% Be", "family": "dipole layers between amorphous silica and largely crystalline hafnia", "design": {"dopant": "Be", "codopant": "Tc", "share": 75}, "added_cations_1e14_per_cm2": {"Be": 1.81, "Tc": 5.44}, "method": "Learned potentials made this structure. NEP89 quenched the two films, and PET-MAD relaxed them, and then, with every mass set to 25 u, melted the middle of the stack at 5000 K, held it at 3200 K for 4.5 ps, cooled it to 1400 K in 9 ps and then to 100 K, and relaxed it. r²SCAN at 500 eV (PAW, Γ point, dipole correction) then relaxed it for up to 12 steps, towards 0.12 eV/Å. Atoms tagged 0 stayed where the potentials put them, and those tagged 2 moved as one body. The undoped stacks' and crystalline oxides' values were calculated beforehand in the DFT code, with the same PAW files. A threshold shift is the vacuum step of a blank, which is the same stack with a layer of HfO₂, less this stack's. In trials with Tc alone, no chain of bonds joined the silica to the hafnia in 8 of 11 cells. The shift of such a cell is that of two separate faces with the oxide between them, and not of a bonded gate stack.", "check_against_measurements": "This method missed its check: for six elements, differences between mean shifts were 0.32 V off, where 0.25 was allowed and predicting no change gives 0.44. That supports a large change's direction, and not its size. The other quantities are unchecked. No measured shift was compared for Be. No measured shift was compared for Tc.", "limits": "There is no silicon channel, gate metal or fixed charge, and the layer was put at the interface by hand. The potentials have no explicit long-range electrostatics. PET-MAD's energies favour large dipoles more than r²SCAN's do, so it probably exaggerates differences between layers. The slab's free faces can set its gap. The melt's height is fixed by an assumed volume for each oxide, which the added thickness mostly repeats.", "note": "This is one small glass. Its step scatters from glass to glass by 0.6 to 1.2 V, depending on the layer, so only the mean of many is a prediction. A state's shares are as the DFT code divides it among the atoms, and another division would give other shares.", "zero_of_the_shifts": "The blank only adds HfO₂ to HfO₂, which should shift nothing, yet its vacuum step lies 0.26 ± 0.05 V from that of the stack with no layer, for an unknown cause. So the zero of these shifts is unsure by about that much, and those from the blank were mostly more negative than the measured ones.", "r2SCAN": {"vacuum_step_hafnia_less_silica_eV": 1.475, "slab_gap_eV": 1.534, "highest_filled_state_shares": {"Si": 0.0, "O": 0.94, "Hf": 0.03, "Tc": 0.01, "Be": 0.03}, "lowest_empty_state_shares": {"Si": 0.47, "O": 0.53, "Hf": 0.0, "Tc": 0.0, "Be": 0.0}, "threshold_shift_V": -2.871, "largest_force_left_eV_per_angstrom": 0.57, "dopants": {"Be": {"effective_coordination_number": 3.86, "oxygen_bond_angstrom": 1.628, "share_of_its_oxygens_on_Si": 0.0, "share_of_its_oxygens_on_Hf": 0.57}, "Tc": {"effective_coordination_number": 3.9, "oxygen_bond_angstrom": 1.714, "share_of_its_oxygens_on_Si": 0.04, "share_of_its_oxygens_on_Hf": 0.21}}, "Si_O_Si_bridges": 47, "oxygens_on_one_Si": 1, "O_O_bonds": 0}, "structure_from_the_learned_potentials": {"cell_angstrom": [10.5, 10.5, 31.0], "elements": "Si O O Si O O O O O O O O O O Si O O O O Si O Si O Si O O O Si O O Si O Si Si O O O O O Si O O Si Si Si Si Si O O O O O O Si Si O O O Si Si Si Si O O O O O O Si Si O O O O Hf O O Hf Hf O O Hf O O O O O Hf Hf O O Hf Hf O O Hf O O O O O Hf O O O Hf Hf Hf O O Hf O O O Hf O O O O O O O O Hf O Hf Hf Hf Hf O O O O O O O O Hf Hf Hf Hf O O O O O Tc O O O Tc O O O O Tc Tc O O O O Be O Be O O O O O O Tc O Tc O O", "tags": "1001111100110100100000001010110110011001000101000001100100111100111110012212212222211111122211212111212122211212122211221122112121112212122211111111111111111111111111111111111", "positions_angstrom": [[5.313, 4.699, 9.599], [6.033, 1.217, 6.227], [3.886, 8.082, 8.543], [3.098, 4.511, 11.787], [1.292, 1.228, 11.842], [10.407, 6.732, 11.571], [10.24, 0.541, 9.701], [6.649, 4.419, 10.374], [4.447, 2.524, 7.954], [1.002, 2.716, 5.19], [3.34, 2.989, 12.278], [7.448, 2.141, 11.091], [8.086, 0.843, 7.913], [1.471, 7.828, 9.677], [3.244, 1.565, 8.484], [6.092, 9.52, 7.759], [1.495, 4.666, 11.676], [9.304, 9.105, 7.962], [6.905, 5.936, 5.956], [1.547, 9.244, 5.794], [5.449, 5.414, 8.206], [9.769, 4.477, 8.423], [0.288, 3.91, 7.323], [2.596, 6.413, 5.917], [6.464, 10.464, 12.3], [10.462, 9.365, 5.515], [7.92, 10.11, 10.174], [6.982, 0.121, 6.93], [3.274, 7.257, 14.564], [3.907, 4.638, 10.283], [2.14, 1.703, 5.805], [9.163, 4.321, 11.525], [3.57, 7.287, 12.986], [4.805, 9.402, 8.73], [7.857, 9.764, 5.861], [8.787, 3.383, 9.143], [2.294, 7.748, 12.141], [8.753, 5.523, 7.733], [1.642, 5.239, 5.319], [2.854, 1.582, 11.597], [5.622, 3.816, 6.055], [9.032, 7.354, 5.898], [8.516, 5.862, 6.169], [7.73, 0.572, 11.489], [4.952, 2.414, 6.403], [0.041, 0.338, 11.326], [9.152, 8.893, 6.327], [4.192, 6.049, 5.898], [2.104, 0.169, 5.253], [2.278, 7.878, 5.212], [9.487, 4.816, 5.308], [2.936, 1.908, 10.0], [0.322, 9.284, 11.563], [5.515, 5.344, 6.57], [2.284, 7.912, 8.294], [5.192, 9.452, 10.282], [2.138, 6.531, 7.472], [2.01, 1.713, 7.441], [8.944, 10.386, 8.929], [0.994, 7.887, 11.225], [0.033, 5.179, 11.161], [8.073, 3.53, 10.588], [3.814, 0.082, 8.321], [1.738, 9.137, 7.398], [0.168, 5.15, 9.554], [9.197, 0.66, 12.187], [3.831, 5.712, 12.58], [3.835, 0.373, 12.033], [5.046, 9.785, 11.857], [0.465, 4.179, 5.733], [3.65, 2.209, 5.456], [4.739, 8.387, 12.647], [7.296, 10.097, 25.743], [2.048, 3.086, 25.761], [7.619, 8.366, 21.667], [2.049, 10.09, 25.748], [4.492, 6.582, 25.81], [2.36, 8.286, 21.685], [5.921, 3.086, 24.269], [9.736, 3.089, 25.807], [7.296, 3.093, 25.737], [0.676, 10.091, 24.277], [9.738, 6.593, 25.8], [3.437, 6.53, 21.936], [8.768, 6.622, 22.079], [8.797, 3.214, 21.608], [0.982, 3.01, 22.076], [4.946, 3.112, 20.471], [7.629, 4.917, 21.6], [2.048, 6.593, 25.759], [4.492, 3.08, 25.804], [0.678, 3.092, 24.286], [2.25, 4.771, 21.675], [6.222, 3.063, 22.158], [10.061, 4.84, 23.991], [4.886, 9.995, 20.426], [2.084, 8.338, 23.797], [0.937, 10.029, 22.195], [6.199, 10.126, 21.984], [9.527, 0.575, 15.832], [7.333, 8.34, 23.792], [10.171, 6.657, 20.562], [10.059, 8.342, 23.985], [6.182, 6.702, 22.04], [2.088, 4.843, 23.804], [8.591, 8.341, 25.374], [3.34, 1.333, 25.382], [7.696, 1.476, 21.658], [3.492, 3.067, 21.953], [7.334, 4.848, 23.788], [2.425, 1.32, 21.702], [4.491, 10.083, 25.807], [0.953, 6.6, 22.177], [9.737, 10.091, 25.8], [8.587, 1.341, 25.371], [7.331, 1.341, 23.785], [8.731, 10.143, 21.985], [3.837, 8.28, 20.15], [10.06, 1.344, 23.987], [4.805, 1.334, 23.985], [6.414, 8.399, 19.92], [8.926, 3.3, 18.799], [4.81, 4.837, 23.994], [3.34, 8.332, 25.383], [9.053, 8.36, 20.239], [4.828, 6.471, 20.448], [8.588, 4.84, 25.374], [10.228, 10.028, 20.584], [5.922, 10.086, 24.274], [1.066, 1.142, 20.218], [8.167, 6.135, 15.113], [6.982, 9.802, 16.122], [2.084, 1.345, 23.797], [4.808, 8.334, 23.992], [1.0, 8.328, 20.195], [7.298, 6.592, 25.753], [2.067, 8.094, 17.116], [0.679, 6.591, 24.282], [5.927, 6.587, 24.279], [3.343, 4.834, 25.387], [10.425, 2.911, 20.118], [0.079, 3.439, 15.764], [7.061, 7.426, 17.523], [6.654, 1.861, 19.956], [4.824, 6.176, 18.256], [0.403, 6.217, 14.92], [3.248, 8.448, 15.985], [7.211, 4.742, 17.53], [6.151, 4.828, 20.236], [4.775, 8.381, 16.71], [6.814, 9.026, 17.987], [9.683, 5.678, 17.51], [3.446, 10.027, 21.928], [7.511, 1.737, 17.398], [2.995, 9.983, 15.367], [9.584, 6.544, 15.937], [1.496, 3.362, 16.698], [7.36, 1.662, 14.583], [5.067, 4.812, 15.842], [8.302, 9.72, 18.341], [4.875, 3.346, 18.212], [7.978, 2.051, 18.971], [9.05, 1.172, 19.989], [8.659, 4.8, 18.453], [5.469, 10.142, 18.406], [1.108, 2.953, 18.377], [0.738, 4.866, 20.279], [8.621, 5.528, 19.873], [3.97, 1.297, 20.21], [9.584, 8.216, 16.211], [5.495, 4.779, 17.458], [2.309, 4.853, 16.653], [7.88, 0.844, 15.958], [2.514, 2.184, 16.04], [3.65, 4.786, 20.179]]}, "structure_after_r2SCAN": {"cell_angstrom": [10.5, 10.5, 31.0], "elements": "Si O O Si O O O O O O O O O O Si O O O O Si O Si O Si O O O Si O O Si O Si Si O O O O O Si O O Si Si Si Si Si O O O O O O Si Si O O O Si Si Si Si O O O O O O Si Si O O O O Hf O O Hf Hf O O Hf O O O O O Hf Hf O O Hf Hf O O Hf O O O O O Hf O O O Hf Hf Hf O O Hf O O O Hf O O O O O O O O Hf O Hf Hf Hf Hf O O O O O O O O Hf Hf Hf Hf O O O O O Tc O O O Tc O O O O Tc Tc O O O O Be O Be O O O O O O Tc O Tc O O", "tags": "1001111100110100100000001010110110011001000101000001100100111100111110012212212222211111122211212111212122211212122211221122112121112212122211111111111111111111111111111111111", "positions_angstrom": [[5.362, 4.773, 9.647], [6.033, 1.217, 6.227], [3.886, 8.082, 8.543], [3.128, 4.536, 11.862], [1.305, 1.253, 11.82], [10.439, 6.733, 11.49], [10.257, 0.527, 9.699], [6.72, 4.468, 10.357], [4.447, 2.524, 7.954], [1.002, 2.716, 5.19], [3.386, 2.992, 12.276], [7.454, 2.126, 10.992], [8.086, 0.843, 7.913], [1.445, 7.864, 9.642], [3.244, 1.565, 8.484], [6.092, 9.52, 7.759], [1.538, 4.665, 11.669], [9.304, 9.105, 7.962], [6.905, 5.936, 5.956], [1.547, 9.244, 5.794], [5.449, 5.414, 8.206], [9.769, 4.477, 8.423], [0.288, 3.91, 7.323], [2.596, 6.413, 5.917], [6.47, 10.496, 12.274], [10.462, 9.365, 5.515], [7.934, 10.094, 10.166], [6.982, 0.121, 6.93], [3.324, 7.563, 14.538], [3.98, 4.713, 10.364], [2.14, 1.703, 5.805], [9.221, 4.285, 11.511], [3.599, 7.338, 12.989], [4.805, 9.402, 8.73], [7.857, 9.764, 5.861], [8.792, 3.378, 9.12], [2.402, 7.747, 12.0], [8.753, 5.523, 7.733], [1.642, 5.239, 5.319], [2.872, 1.597, 11.601], [5.622, 3.816, 6.055], [9.032, 7.354, 5.898], [8.516, 5.862, 6.169], [7.739, 0.581, 11.47], [4.952, 2.414, 6.403], [0.064, 0.339, 11.339], [9.152, 8.893, 6.327], [4.192, 6.049, 5.898], [2.104, 0.169, 5.253], [2.278, 7.878, 5.212], [9.487, 4.816, 5.308], [2.939, 1.922, 9.993], [0.366, 9.291, 11.574], [5.515, 5.344, 6.57], [2.284, 7.912, 8.294], [5.233, 9.478, 10.255], [2.138, 6.531, 7.472], [2.01, 1.713, 7.441], [8.954, 10.388, 8.937], [1.029, 7.895, 11.214], [0.077, 5.166, 11.164], [8.111, 3.528, 10.588], [3.814, 0.082, 8.321], [1.738, 9.137, 7.398], [0.204, 5.094, 9.55], [9.204, 0.673, 12.156], [3.82, 5.732, 12.69], [3.841, 0.36, 11.982], [5.07, 9.79, 11.836], [0.465, 4.179, 5.733], [3.65, 2.209, 5.456], [4.812, 8.365, 12.559], [7.805, 10.794, 25.139], [2.557, 3.782, 25.156], [8.146, 9.037, 21.097], [2.558, 10.787, 25.144], [5.001, 7.28, 25.205], [2.884, 9.007, 21.092], [6.43, 3.783, 23.665], [10.245, 3.786, 25.202], [7.805, 3.79, 25.132], [1.185, 10.788, 23.672], [10.246, 7.29, 25.196], [3.935, 7.23, 21.337], [9.285, 7.311, 21.475], [9.271, 3.89, 20.982], [1.461, 3.722, 21.47], [5.415, 3.808, 19.889], [8.12, 5.61, 20.991], [2.557, 7.29, 25.155], [5.001, 3.777, 25.2], [1.187, 3.789, 23.681], [2.716, 5.467, 21.074], [6.72, 3.75, 21.547], [10.57, 5.537, 23.387], [5.355, 10.792, 19.807], [2.594, 9.035, 23.193], [1.464, 10.737, 21.591], [6.717, 10.779, 21.306], [9.772, 1.193, 15.102], [7.842, 9.037, 23.188], [10.681, 7.361, 19.952], [10.568, 9.039, 23.381], [6.693, 7.414, 21.414], [2.596, 5.54, 23.2], [9.1, 9.038, 24.77], [3.849, 2.03, 24.778], [8.171, 2.14, 21.055], [3.981, 3.767, 21.37], [7.843, 5.545, 23.183], [2.88, 2.04, 21.106], [5.0, 10.78, 25.203], [1.458, 7.288, 21.556], [10.246, 10.788, 25.195], [9.096, 2.038, 24.766], [7.84, 2.038, 23.181], [9.25, 10.828, 21.423], [4.4, 9.014, 19.584], [10.569, 2.041, 23.382], [5.314, 2.031, 23.381], [6.97, 8.914, 19.19], [9.288, 3.976, 18.231], [5.319, 5.534, 23.39], [3.849, 9.03, 24.778], [9.54, 9.072, 19.635], [5.295, 7.147, 19.854], [9.097, 5.537, 24.77], [10.717, 10.733, 20.004], [6.431, 10.783, 23.67], [1.497, 1.866, 19.638], [8.576, 6.138, 14.289], [7.213, 10.588, 15.441], [2.593, 2.042, 23.193], [5.317, 9.031, 23.387], [1.512, 9.04, 19.614], [7.807, 7.289, 25.149], [1.551, 8.425, 16.785], [1.188, 7.288, 23.678], [6.436, 7.284, 23.675], [3.852, 5.531, 24.783], [10.848, 3.615, 19.498], [0.863, 3.944, 14.904], [6.983, 8.255, 16.45], [7.061, 2.457, 19.375], [5.188, 6.881, 17.656], [0.798, 6.701, 14.206], [2.716, 8.886, 15.675], [7.596, 5.536, 16.988], [6.619, 5.518, 19.646], [4.053, 9.413, 16.527], [7.21, 9.574, 17.46], [10.029, 6.211, 16.761], [3.967, 10.768, 21.321], [7.912, 2.375, 16.83], [2.137, 10.137, 14.695], [9.858, 6.874, 15.113], [2.088, 3.88, 16.092], [7.589, 2.456, 13.989], [5.507, 5.463, 15.237], [8.808, 10.099, 17.482], [5.334, 4.038, 17.626], [8.399, 2.681, 18.363], [9.472, 1.802, 19.353], [9.048, 5.465, 17.863], [5.992, 10.819, 17.739], [1.42, 3.524, 17.684], [1.207, 5.544, 19.646], [9.099, 6.252, 19.248], [4.381, 2.021, 19.574], [9.562, 8.536, 15.203], [5.889, 5.489, 16.865], [2.872, 5.382, 16.178], [8.146, 1.555, 15.312], [3.202, 2.688, 15.636], [4.111, 5.472, 19.586]]}, "run_times": ["melt and quench of 2 cells with the learned potential PET-MAD, 64 runs (175 atoms): 2,237 to 7,540 s each on 4 vCPUs (AMD EPYC, Intel Xeon).", "r²SCAN relaxation, 126 runs (175 atoms): 213 to 1,659 s each on 16 vCPUs (AMD EPYC, Intel Xeon).", "HSE06 single point, 3 runs (175 atoms): 982 to 1,616 s each on 16 vCPUs (AMD EPYC, Intel Xeon)."]}